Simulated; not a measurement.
{"material": "amorphous Ta₆₂Mg₃₈ oxide", "family": "amorphous high-κ oxides", "design": {"base": "Ta", "second": "Mg", "second_percent": 38, "third": null, "third_percent": 0, "fourth": null, "fourth_percent": 0, "nitrogen": 0}, "nominal_atomic_percent": {"Mg": 12.97, "O": 65.87, "Ta": 21.16}, "method": "One cell of this glass, which learned potentials quenched from the melt and DFT then relaxed. One cell's values scatter about the glass's. Springs kept the hot anions from pairing. So fast a quench leaves more disorder than a real glass has, and the composition may really crystallise or unmix. VASP then calculated the cells in r²SCAN+rVV10 at one k-point, without spin. A cell counts as relaxed if no force is over 0.15 eV/Å. A learned potential proposes how the ions follow a strain or a field, and directions in which it slides are pinned. That can leave one cell's modulus a fifth too high. The moduli are Voigt's averages, an upper bound. Neighbours are counted within 1.32 times the cation's usual distance to its three nearest anions, and their means are over the cations. The mean bond length averages each kind of bond's median. The formation energy is from the elements' crystals and molecules, whose runs had their own cutoff and k-meshes, with no correction. The electrons' responses are plain r²SCAN's. The spectrum is of independent electrons on a finer mesh, with the empty bands raised by HSE06's shift. Tauc's line is fitted where α is 30,000 to 200,000 per cm, and no gap is given where it ends well below the cells' lowest transitions. The index is at 633 nm, from ε∞ in a finite field, with that spectrum's dispersion.", "check_against_measurements": {"summary": "Against measurements on dense films and bulk glasses of oxides and oxynitrides, this method's mean error, and its root-mean-square error in a change, were: density 1% low and 5% (45 cases); Young's modulus 18% low and 21% (29 cases); index 1% high and 3% (34 cases); dielectric constant κ 3% low and 37% (76 cases); Tauc gap 13% low and 23% (31 cases, and 1 with no value). Over amorphous materials of all sorts, they were 1% high and 2% for 50 bond lengths, and 1% high and 13% for 53 coordination numbers. No formation energy or thermal conductivity was compared.", "properties": {"density": {"bar": "met", "least_change_taken_as_resolved": "12%"}, "Young's modulus": {"bar": "missed, with an error in a change of 21% (23% among films), against a bar of 11% and 64% for predicting no change", "least_change_taken_as_resolved": "26%"}, "refractive index": {"bar": "missed, with an error in a change of 4.1% among films, against a bar of 3.5% and 19% for predicting no change", "least_change_taken_as_resolved": "7%"}, "dielectric constant κ": {"bar": "missed, with an error in a change of 37% (45% among films), against a bar of 15% and 90% for predicting no change", "least_change_taken_as_resolved": "57%"}, "Tauc gap": {"bar": "missed, with an error in a change of 23%, against a bar of 9% and 39% for predicting no change", "least_change_taken_as_resolved": "26%"}, "mean bond length": {"bar": "missed, with an error in a change of 2.7% among films, against a bar of 2% and 22% for predicting no change", "least_change_taken_as_resolved": "4%"}, "mean coordination number": {"bar": "missed, with an error in a change of 13% (15% among films), against a bar of 10% and 69% for predicting no change", "least_change_taken_as_resolved": "17%"}}}, "atoms_in_the_cell": {"Mg": 13, "O": 68, "Ta": 22}, "density_g_per_cm3": 6.301, "youngs_modulus_gpa": 98.986, "mean_coordination": 5.4, "mean_bond_length_angstrom": 1.976, "formation_energy_ev_per_atom": -3.023, "static_dielectric_constant": 15.527, "refractive_index": 1.945, "tauc_gap_ev": 4.901, "bulk_modulus_gpa": 84.781, "shear_modulus_gpa": 37.914, "electronic_dielectric_constant": 3.648, "hse06_gap_between_levels_at_gamma_ev": 4.732, "failures": [], "structure_from_the_learned_potential": {"cubic_cell_side_angstrom": 11.34, "positions_angstrom": {"Mg": [[10.342, 8.806, 6.321], [2.961, 9.805, 1.283], [0.413, 7.983, 2.698], [2.842, 7.044, 3.902], [9.458, 7.785, 9.179], [11.171, 10.913, 3.833], [6.336, 4.634, 7.108], [4.047, 3.189, 6.136], [6.091, 5.983, 4.025], [9.402, 5.58, 5.673], [2.786, 0.875, 7.098], [4.874, 0.755, 1.01], [4.617, 4.119, 1.279]], "O": [[9.603, 9.399, 7.978], [10.647, 9.661, 2.437], [6.05, 1.631, 2.297], [1.359, 3.325, 0.614], [1.136, 6.221, 3.226], [1.611, 8.419, 1.143], [1.791, 8.822, 3.981], [3.329, 7.854, 5.834], [0.256, 10.285, 5.639], [8.041, 2.968, 3.771], [9.332, 3.009, 10.207], [10.903, 2.853, 4.709], [3.152, 5.326, 1.646], [4.652, 1.53, 7.134], [4.892, 9.056, 1.024], [5.562, 6.044, 5.902], [3.885, 2.397, 0.575], [2.502, 6.486, 10.361], [4.095, 2.277, 4.182], [9.411, 0.57, 9.339], [6.52, 11.255, 8.149], [2.56, 1.006, 9.08], [4.986, 5.009, 10.786], [9.389, 11.082, 0.407], [7.753, 9.385, 9.673], [10.598, 4.596, 8.256], [3.002, 11.335, 11.289], [10.024, 4.46, 2.571], [6.379, 7.406, 10.659], [6.162, 11.234, 11.194], [1.239, 0.785, 3.277], [6.812, 4.459, 9.089], [5.637, 4.325, 3.02], [7.527, 9.119, 1.103], [8.215, 5.782, 4.172], [0.03, 7.063, 9.236], [2.97, 11.077, 5.326], [1.598, 3.575, 3.258], [8.282, 4.727, 6.926], [2.941, 5.067, 5.288], [8.633, 5.961, 9.642], [2.093, 2.543, 6.08], [6.05, 3.198, 5.789], [6.953, 6.951, 2.418], [6.723, 9.872, 3.64], [2.555, 10.211, 7.582], [10.333, 8.447, 11.01], [0.091, 5.196, 5.765], [9.044, 9.337, 4.935], [0.496, 1.252, 10.723], [4.557, 9.584, 9.656], [9.385, 0.582, 3.756], [8.351, 0.057, 6.503], [1.607, 9.242, 10.01], [2.707, 3.589, 9.708], [6.564, 0.859, 4.989], [2.117, 5.742, 7.777], [4.411, 6.798, 8.447], [4.723, 7.58, 3.456], [9.893, 6.962, 6.963], [7.761, 2.431, 7.878], [0.851, 7.954, 6.678], [0.37, 6.054, 0.613], [3.835, 11.104, 2.499], [4.335, 4.44, 7.687], [7.723, 5.074, 0.844], [9.69, 7.357, 2.078], [10.06, 2.022, 1.493]], "Ta": [[8.761, 4.092, 8.624], [10.053, 1.442, 11.002], [5.997, 8.552, 2.502], [1.869, 9.326, 5.849], [6.082, 2.647, 3.791], [8.097, 10.853, 4.647], [6.941, 5.686, 10.574], [1.004, 7.514, 10.902], [1.314, 3.906, 5.055], [2.987, 0.762, 3.791], [8.396, 10.735, 8.399], [9.769, 2.616, 3.264], [9.452, 9.342, 1.037], [0.223, 6.152, 7.578], [1.412, 4.904, 1.8], [6.502, 1.399, 6.9], [3.622, 5.237, 9.42], [3.878, 6.291, 6.702], [2.342, 2.103, 10.845], [6.138, 9.498, 10.742], [8.703, 5.849, 2.371], [2.879, 10.439, 9.477]]}}, "structure_relaxed_by_dft": {"cubic_cell_side_angstrom": 11.237, "positions_angstrom": {"Mg": [[10.225, 8.643, 6.268], [2.81, 9.854, 1.334], [0.41, 7.764, 2.683], [2.841, 6.885, 3.943], [9.332, 7.781, 9.274], [10.819, 10.681, 3.977], [6.404, 4.534, 7.011], [4.047, 3.253, 5.929], [6.177, 5.773, 3.985], [9.602, 5.145, 5.553], [2.692, 0.953, 6.903], [4.696, 0.728, 1.021], [4.518, 4.092, 1.247]], "O": [[9.323, 9.167, 7.862], [10.697, 9.581, 2.417], [5.962, 1.336, 2.316], [1.196, 3.182, 0.446], [1.169, 5.82, 3.339], [1.63, 8.346, 1.183], [1.691, 8.559, 4.003], [3.4, 7.878, 5.793], [0.189, 10.169, 5.722], [8.089, 2.812, 3.538], [9.313, 2.938, 10.068], [10.692, 3.44, 4.694], [2.944, 5.161, 1.455], [4.529, 1.604, 7.018], [4.807, 9.279, 1.243], [5.719, 6.052, 5.862], [3.823, 2.4, 0.493], [2.532, 6.474, 10.253], [4.067, 2.245, 4.087], [9.354, 0.48, 9.215], [6.361, 11.06, 8.039], [2.528, 0.99, 8.881], [4.952, 4.944, 10.688], [9.27, 10.98, 0.447], [7.7, 9.287, 9.756], [10.61, 4.602, 8.259], [3.078, 0.001, 11.071], [10.19, 4.352, 2.344], [6.284, 7.377, 10.895], [6.087, 0.034, 11.037], [0.4, 1.175, 3.567], [6.796, 4.527, 8.99], [5.645, 4.191, 2.893], [7.435, 9.138, 1.29], [8.322, 5.483, 4.116], [11.223, 7.095, 9.224], [2.515, 11.233, 5.098], [1.717, 3.275, 3.106], [8.363, 4.534, 6.852], [3.119, 5.13, 5.167], [8.577, 5.966, 9.64], [2.055, 2.66, 5.756], [6.05, 3.189, 5.634], [7.037, 6.86, 2.515], [6.463, 9.551, 3.927], [2.775, 10.158, 7.383], [10.281, 8.439, 10.99], [0.389, 5.429, 5.766], [9.088, 9.234, 4.759], [0.553, 1.022, 10.606], [4.582, 9.408, 9.629], [9.126, 0.503, 3.693], [8.258, 11.212, 6.447], [1.645, 9.18, 9.844], [2.674, 3.56, 9.542], [6.481, 0.829, 4.949], [2.25, 5.806, 7.725], [4.588, 6.75, 8.42], [4.649, 7.276, 3.334], [9.869, 6.787, 6.805], [7.553, 2.395, 7.868], [0.918, 8.0, 6.792], [0.353, 6.045, 0.618], [3.016, 0.256, 2.384], [4.365, 4.426, 7.547], [7.664, 4.951, 0.852], [9.679, 7.263, 2.128], [9.997, 2.014, 1.417]], "Ta": [[8.747, 4.136, 8.629], [10.012, 1.353, 10.873], [5.935, 8.376, 2.566], [1.862, 9.3, 5.784], [6.107, 2.509, 3.683], [7.92, 10.649, 4.644], [6.832, 5.667, 10.564], [1.059, 7.511, 10.799], [1.381, 4.185, 4.798], [2.395, 1.313, 3.749], [8.231, 10.575, 8.351], [9.906, 2.406, 3.256], [9.393, 9.262, 1.146], [0.279, 6.188, 7.576], [1.219, 4.676, 1.628], [6.37, 1.372, 6.853], [3.602, 5.194, 9.266], [4.041, 6.344, 6.658], [2.34, 2.011, 10.624], [6.091, 9.494, 10.818], [8.765, 5.659, 2.334], [2.966, 10.322, 9.295]]}}, "run_times": ["melt and quench on the learned potential PET-MAD-S 1.6 (with VASP's single points, to correct its pressure), 6 runs (96 to 103 atoms): 3,627 to 8,147 s each on 4 vCPUs (AMD EPYC, Intel Xeon).", "r²SCAN+rVV10 relaxation in VASP, 6 runs (96 to 103 atoms): 409 to 1,597 s each on 16 vCPUs (AMD EPYC, Intel Xeon).", "r²SCAN response to a field in VASP, 4 runs (96 to 103 atoms): 780 to 2,538 s each on 16 vCPUs (AMD EPYC, Intel Xeon).", "r²SCAN+rVV10 force constants in VASP, 4 runs (96 to 103 atoms): 432 to 883 s each on 16 vCPUs (AMD EPYC, Intel Xeon).", "r²SCAN+rVV10 elastic constants in VASP, 6 runs (96 to 103 atoms): 751 to 1,763 s each on 16 vCPUs (AMD EPYC, Intel Xeon).", "HSE06 levels in VASP, 4 runs (96 to 103 atoms): 125 to 391 s each on 16 vCPUs (AMD EPYC).", "r²SCAN optical spectrum in VASP, 4 runs (96 to 103 atoms): 365 to 816 s each on 16 vCPUs (AMD EPYC, Intel Xeon)."]}